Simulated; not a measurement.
{"formula": "Ga2AlCrO6", "space_group": "R3", "property": "lattice thermal conductivity", "of": {"temperature_K": 600}, "method": {"name": "the phonons' Boltzmann equation with three-phonon, four-phonon and isotope scattering but none by spins, and wave-like tunnelling between branches, on forces from r²SCAN+U", "program": "The DFT code, phono3py 4.13 and FourPhonon 1.3, with our own scripts for the force constants", "known_error": "In our test of r²SCAN near 300 K on 44 crystals that are bonded in three dimensions, it lay typically 13% above single crystals' measured values and 50% above polycrystals', and one in ten was off by a factor of 2. None of those was a metal or a magnet, or held hydrogen."}, "notes": ["Ga and Al are ordered here on sites with like surroundings, over which a real sample may mix them at random. The conductivity is the ordered model's. Scattering by disorder is left out, so the disordered alloy's may be several times lower, above all where it mixes unlike masses.", "The conductivity is a mean over directions, for the perfect lattice as it is at 0 K, whether or not that survives to this temperature.", "The force constants were fitted to the forces in 70 randomly displaced supercells, with Born charges found by perturbation theory with PBEsol+U, on the crystal as relaxed in that, with a U of 2.8 eV on Cr.", "The strongest bonds set the cubic forces' share, which says little of a loosely held atom.", "The carriers' medians are weighted by the heat that each mode carries, and that of the free path needn't be the product of the other two. These medians follow whichever modes still carry the heat, so more scattering can raise them.", "Branches are counted from the lowest at each wavevector.", "The phonons' mesh has 1,089 wavevectors, and a listed mode's share of the heat is that of all its equivalent wavevectors together. The modes nearest Γ also stand for the longer waves that the mesh misses, so their shares, and those of the lowest frequencies, depend on the mesh.", "Tunnelling between branches is in the conductivity, and is left out of the shares of the heat and of the medians.", "An element's sites are numbered in the order in which the structure lists them.", "The heat capacity and the diffusivity too are the vibrations' alone.", "Wavevectors q are in the reciprocal axes of the conventional cell.", "The remaining notes are on the crystal's structure and ground state.", "In our tests on oxides, the gap in r²SCAN with a U missed measured ones by 0.5 eV on average, and was about as often too wide as too narrow.", "r²SCAN+U can choose the wrong magnetic order, or give one to a crystal that really has none."], "structure": {"cell": {"a": 4.935, "c": 13.35}, "sites": [["Ga", "3a", 0, 0, 0], ["Ga", "3a", 0, 0, 0.4992], ["Al", "3a", 0, 0, 0.2069], ["Cr", "3a", 0, 0, 0.7055], ["O", "9b", 0.0292, 0.3488, 0.2741], ["O", "9b", 0.0373, 0.6712, 0.7772]], "relaxed_in": "r²SCAN+U (U = 1 eV on Cr)", "starting_structure": "a calculated one from the Alexandria database"}, "values": {"conductivity_W_per_m_K": 7.0, "conductivity_by_axis_W_per_m_K": {"a": 6.7, "b": 6.7, "c": 7.5}, "isotopically_pure_conductivity_W_per_m_K": 7.0, "conductivity_in_100_nm_grains_W_per_m_K": 5.0, "conductivity_by_axis_within_one_100_nm_grain_W_per_m_K": {"a": 4.9, "b": 4.9, "c": 5.2}, "frequency_below_which_heat_is_carried_in_100_nm_grains_cm-1": {"50%": 113, "90%": 295}, "percent_of_heat_by_the_lowest_three_branches_in_100_nm_grains": 80, "lattice_thermal_diffusivity_mm2_per_s": 1.7, "isochoric_heat_capacity_MJ_per_m3_K": 4.01, "heat_carriers": {"median_free_path_nm": 31, "median_speed_km_per_s": 4.5, "median_lifetime_ps": 5.8, "percent_of_heat_capacity_that_carries_half_the_heat": 0.43}, "frequency_below_which_heat_is_carried_cm-1": {"50%": 90, "90%": 256}, "percent_of_heat_by_frequency_cm-1": {"0 to 50": 8, "50 to 100": 49, "100 to 150": 24, "150 to 200": 8, "200 to 250": 2, "250 to 300": 3, "300 to 350": 2, "over 350": 5}, "percent_of_heat_by_branch": {"1": 20, "2": 34, "3": 32, "4": 2, "5": 1, "6": 1, "7 to 30": 10}, "modes_that_carry_the_most_heat": [{"branch": 3, "at": "q = (1/11, 0, 0)", "equivalent_wavevectors": 6, "frequency_cm-1": 62, "speed_km_per_s": 8.6, "lifetime_ps": 21, "percent_of_heat": 9.4}, {"branch": 3, "at": "q = (0, 0, 1/3)", "equivalent_wavevectors": 2, "frequency_cm-1": 69, "speed_km_per_s": 8.1, "lifetime_ps": 30, "percent_of_heat": 5.5}, {"branch": 2, "at": "q = (1/11, 0, 1/3)", "equivalent_wavevectors": 6, "frequency_cm-1": 53, "speed_km_per_s": 4.8, "lifetime_ps": 32, "percent_of_heat": 4.6}, {"branch": 2, "at": "q = (1/11, 0, 0)", "equivalent_wavevectors": 6, "frequency_cm-1": 36, "speed_km_per_s": 5.0, "lifetime_ps": 25, "percent_of_heat": 4.0}, {"branch": 3, "at": "q = (1/11, 0, 1/3)", "equivalent_wavevectors": 6, "frequency_cm-1": 91, "speed_km_per_s": 8.0, "lifetime_ps": 7.1, "percent_of_heat": 2.8}, {"branch": 2, "at": "q = (0, 1/11, 1/3)", "equivalent_wavevectors": 6, "frequency_cm-1": 54, "speed_km_per_s": 4.8, "lifetime_ps": 18, "percent_of_heat": 2.6}, {"branch": 1, "at": "q = (0, 1/11, 1/3)", "equivalent_wavevectors": 6, "frequency_cm-1": 50, "speed_km_per_s": 4.7, "lifetime_ps": 16, "percent_of_heat": 2.2}, {"branch": 3, "at": "q = (0, 1/11, 1/3)", "equivalent_wavevectors": 6, "frequency_cm-1": 89, "speed_km_per_s": 7.7, "lifetime_ps": 5.7, "percent_of_heat": 2.2}], "heat_capacity_weighted_anharmonic_linewidth_percent_of_frequency": 2.9, "cubic_forces_at_classical_thermal_displacements_percent_of_harmonic": 18, "four_phonon_percent_of_heat_carrying_phonons_scattering": 7, "tunnelling_percent_of_conductivity": 10}, "ground_state": {"method": "r²SCAN+U", "program": "dft", "energy_above_hull_meV_per_atom": 20, "magnetic_order": "antiferromagnetic"}, "notes_on_the_results": {"notes": ["The forces are those of the antiferromagnetic state that was calculated, at 0 K. Its spins then have less symmetry than the crystal, so the fit averages the force constants over their domains, and misses the harmonic forces by 0.5%. Heat that the spins carry is left out, and so is their scattering of phonons. That scattering would lower the lattice's part, above all where the spins are disordered. In our test at 300 K, MnF₂, MnO and MnTe, and NiO and Fe₂O₃ with a U, came out at 0.7 to 1.4 times their measured conductivities, but Cr₂O₃ at 3.4 times.", "The conductivity would be 7% higher without four-phonon scattering, and unchanged in the relaxation-time approximation.", "Our own correction for the longest sound waves, which phono3py's mesh samples poorly, gives 14% of the conductivity.", "The grains' walls are taken to scatter every phonon. The conductivity in grains includes 0.67 W/(m K) of tunnelling, which was calculated again with the walls' scattering added to the modes' widths. The values by axis within one grain include tunnelling.", "Tunnelling isn't calculated again for the mean values without four-phonon scattering and with one isotope of each element, but is held at 0.67 W/(m K).", "By the fitted force constants, the lowest optical mode at Γ is 190 cm⁻¹, moving the atoms mostly along c, with 82% of its kinetic energy on Ga (46% on Ga1 and 37% on Ga2); and the lowest mode of the waves that double the cell, at q = (0, 1/2, 1), is 145 cm⁻¹, with 67% of its kinetic energy on Ga (37% on Ga2 and 30% on Ga1), 16% on O and 12% on Cr. A mode can be low because its atoms are heavy, so these shares needn't show which atom is held most loosely.", "A separate calculation of its harmonic spectrum, by frozen waves, found no imaginary mode at its own wavevectors."]}, "run_times": {"this_property": ["Drawing of randomly displaced supercells: 3 s on 4 vCPUs (AMD EPYC).", "r²SCAN+U single point, 74 runs (spin-polarised): from 13 s (60 atoms, 2×2×2 k-mesh) to 78 s (100 atoms, 2×2×2 k-mesh) on 16 vCPUs, summing to 31 min.", "PBEsol+U single point (20 atoms, 60 k-points, spin-polarised): 28 s on 4 vCPUs (AMD EPYC).", "PBEsol+U single point (20 atoms, 224 k-points, spin-polarised): 31 s on 16 vCPUs (Intel Xeon).", "PBEsol+U relaxation (20 atoms, 60 k-points, spin-polarised, 5 steps): 18 s on 16 vCPUs (AMD EPYC).", "PBEsol+U single point with band energies, 3 runs (20 atoms, 224 k-points, spin-polarised): from 22 s (bands at 15 k-points) to 58 s (bands at 192 k-points) on 16 vCPUs (AMD EPYC), summing to 1.7 min.", "PBEsol+U DFPT permittivity and Born charges with their ground state (20 atoms, 60 k-points, further k-points of its own for the field's response, spin-polarised): 38 s on 16 vCPUs (AMD EPYC).", "phono3py and FourPhonon, phonon Boltzmann transport with three-phonon scattering and randomly sampled four-phonon processes, after a fit of force constants to given forces (10 atoms, 1,089 three-phonon q-points): 4.9 min on 16 vCPUs (AMD EPYC).", "Together these used 11 vCPU-hours."]}}